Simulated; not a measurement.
{"formula": "Nb4VRu", "space_group": "P4/mmm", "property": "plasma frequency and Fermi velocity", "method": {"name": "r²SCAN", "program": "The DFT code and BoltzTraP2 26.3.1", "known_error": "In our tests on 28 metals, its plasma frequencies missed the measured ones by 13% in the median and were mostly too high, most of all in the magnets Fe and FeSn, at 1.7 and 2.6 times the measured."}, "notes": ["BoltzTraP2 interpolated the bands from 1680 irreducible k-points. The sums over the Fermi surface are at 300 K, without spin–orbit coupling. The plasma frequency is Drude's, unscreened. All electrons are taken to have one mean free path λ, which isn't calculated. Correlations that make electrons heavier are left out.", "These are the figures of the magnetic order that is given, and can change much with that order."], "caution": "The crystal's structure or ground state is in some doubt; see the notes after the results.", "structure": {"cell": {"a": 3.2, "c": 9.658}, "sites": [["Nb", "2g", 0, 0, 0.3365], ["Nb", "2h", 0.5, 0.5, 0.16], ["V", "1a", 0, 0, 0], ["Ru", "1d", 0.5, 0.5, 0.5]], "relaxed_in": "r²SCAN", "starting_structure": "a calculated one from the Alexandria database"}, "values": {"plasma_frequency_eV": 5.59, "rms_fermi_velocity_1e5_m_per_s": 4.83, "resistivity_times_mean_free_path_1e-16_ohm_m2": 8.34, "lowest_plasma_frequency_eV": 4.26, "highest_plasma_frequency_eV": 6.15, "resistivity_times_mean_free_path_along_best_axis_1e-16_ohm_m2": 6.76, "resistivity_times_mean_free_path_along_worst_axis_1e-16_ohm_m2": 15.6}, "ground_state": {"method": "r²SCAN", "program": "dft", "energy_above_hull_meV_per_atom": 68, "magnetic_order": "antiferromagnetic", "kind_of_order_is_decided_in_this_method": false}, "notes_on_the_results": {"notes": ["The plasma frequency is 6.15 eV in the ab plane and 4.26 along c, with a root mean square of 5.59. On their own k-mesh, these sums have 0.85 states per eV and atom at the Fermi level.", "The resistivity times λ is 6.76 × 10⁻¹⁶ Ω m² in the ab plane and 15.6 along c, with a harmonic mean of 8.34.", "The remaining notes are on the crystal's structure and ground state.", "The magnetic order is undecided, since the lowest states are too close to rank with confidence. Only some starts reach its moments, and DFT often gives such a metal moments that the real one lacks, so this one's may not be real."]}, "run_times": {"this_property": ["r²SCAN single point with band energies, 13 runs (12 atoms, 432 k-points, spin-polarised): from 21 s (bands at 50 k-points) to 62 s (bands at 320 k-points) on 16 vCPUs, summing to 8.2 min.", "BoltzTraP2, band interpolation and Boltzmann transport, 5 runs (12 atoms, 28 bands): from 9 s (50 irreducible k-points) to 33 s (1,680 irreducible k-points) on 4 vCPUs (AMD EPYC), summing to 76 s.", "Together these used 2.3 vCPU-hours."]}}